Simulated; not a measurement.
{"fragment": "I2", "formula": "I2", "face": "RuAl(100)", "about": "Part of a network of reactions for the thermal atomic layer deposition of RuAl on itself. The slab was cut from the crystal at rev-vdW-DF2's lattice (a = 2.993 Å), and is 8.8 Å thick, with its lowest 57% of atoms held and Al outermost. In rev-vdW-DF2 it had the lowest surface energy of 8 endings of 5 low-index faces that aren't polar, each in its smallest cell, at chemical potentials midway between those of the film's equilibria with its two neighbouring solids. In rev-vdW-DF2's tests of this slab with Cl, CO and an adatom, a finer k-mesh than the energies' moved an energy of adsorption by up to 0.02 eV (0.9%), a wider cell (where the site was the same) by 0.02 eV (0.9%), and more held layers by 0.02 eV (1.2%), where the percentages are of those energies' mean size.", "method": "Plane-wave PAW DFT. rev-vdW-DF2 made the structures and vibrations, from starts that learned potentials proposed, and r²SCAN+rVV10, optB88-vdW and RPBE are single points on those structures. optB88-vdW is close kin to rev-vdW-DF2, so their agreement shows little, and RPBE has no dispersion, so it binds large fragments too weakly. A star marks what is adsorbed. Each fragment is alone in its cell on a clean face, where a film that grows is crowded and rough. Energies are electronic, with no zero-point energy unless they say so. The slab is Al48Ru36, with its lowest 48 atoms held, in a cell of 1.07 nm² by 27.5 Å, with a dipole correction. Its k-mesh is 2×2 shifted for structures and 3×3 for energies, which are extrapolated from a Gaussian smearing of 0.2 eV. Each energy had a search for lower electronic states. rev-vdW-DF2's also tested for a magnet, and the other methods have spin only where it found one. Free molecules and solids were relaxed in rev-vdW-DF2 too, in cells and meshes of their own, and each method has one cutoff for them and the slab. Atoms count as bonded within 1.22 times the sum of their covalent radii plus 0.1 Å, and hollows of different stacking aren't told apart. Wavenumbers are with the slab held still, so by the reduced mass the stretch of a bond to one of its atoms is too low, by up to about half where that atom is much the lighter.", "search": "The learned potential PET-MAD relaxed 40 starts, which were made by docking it at random sites. It then tried 16 changes to the lowest. Another learned potential relaxed 48 more starts. DFT relaxed 5 of the proposed structures.", "known_errors": ["Against 9 binding energies of H, O and small molecules on Ru, Rh and Ir, derived from measurements, the mean absolute error was 0.33 eV (29% of the mean size) in rev-vdW-DF2, 0.49 (43%) in r²SCAN+rVV10, 0.33 (29%) in optB88-vdW and 0.29 (25%) in RPBE. In rev-vdW-DF2, all of them were too strong. RPBE's error is mostly that of NH₃ and two alkanes, which it binds too weakly or not at all. In rev-vdW-DF2, 7 differences between them of over 0.2 eV (0.61 on average) were 25% off, and 100% had the right sign. So rev-vdW-DF2 missed our pass mark (0.2 eV and 25%, with differences under 50% off and 85% right in sign). Trends between faces are barely tested. No measured case had a halogen, a precursor or a large ligand, or was on Mo or a compound.", "A random 75 early fragments were searched again, about three times as hard and from another seed. In rev-vdW-DF2 that found a state over 0.1 eV lower (3% of a mean formation energy) in 6 of them, by at most 0.8 eV. The larger ones among them had had about 50 to 65 starts on PET-MAD, where later ones have 112."], "first_starts_that_became_something_else_on_PET-MAD": {"2 I*": 38}, "outcome": "No minimum was found in which it stays whole. In rev-vdW-DF2 the lowest of its starts relaxed to 2 I*.", "run_times": ["a search for a fragment's poses with the learned potential PET-MAD (86 atoms): 199 s on 16 vCPUs (AMD EPYC).", "relaxations with a learned potential, and not DFT (86 atoms): 6 s on one shared H100.", "rev-vdW-DF2 relaxation of a slab, 6 runs (84 to 86 atoms): 28 to 288 s each on 16 vCPUs (AMD EPYC).", "rev-vdW-DF2 single point on a slab, with a search for lower electronic states, 2 runs (84 atoms): 16 to 222 s each on 16 vCPUs (AMD EPYC).", "r²SCAN+rVV10 single point on a slab, with a search for lower electronic states (84 atoms): 105 s on 16 vCPUs (AMD EPYC).", "optB88-vdW single point on a slab, with a search for lower electronic states (84 atoms): 30 s on 16 vCPUs (AMD EPYC).", "RPBE single point on a slab, with a search for lower electronic states (84 atoms): 25 s on 16 vCPUs (AMD EPYC)."]}